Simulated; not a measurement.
{"formula": "Ir3Si", "space_group": "I4/mcm", "property": "electric field gradients and quadrupole couplings", "method": {"name": "r²SCAN", "program": "dft", "known_error": "These runs use's own PAW data, which differ from the ground state's."}, "notes": ["The gradients are for atoms at rest. Vzz is the tensor's principal value of largest size. A coupling is the size of eQVzz/h, for the isotope's tabulated quadrupole moment Q (Stone, IAEA, INDC(NDS)-0833, 2021). A site's number counts its element's sites in the structure's order.", "Spin–orbit coupling is left out, which can move the gradients at and beside Ir. In our tests it moved some heavy elements' by next to nothing, and Bi's in Bi₂Se₃ by over half."], "caution": "Some of these results are doubtful; see the notes after them.", "structure": {"cell": {"a": 5.244, "c": 7.978}, "sites": [["Ir", "4a", 0, 0, 0.25], ["Ir", "8h", 0.184, 0.684, 0], ["Si", "4b", 0, 0.5, 0.25]], "relaxed_in": "r²SCAN", "starting_structure": "a calculated one from the Materials Project"}, "values": {"sites": {"Ir1": {"Vzz_1e21_V_per_m2": -16.9, "asymmetry": 0.0, "Vzz_axis": "along c", "isotope": "191Ir", "quadrupole_coupling_size_MHz": 334, "highest_NQR_line_MHz": 167}, "Ir2": {"Vzz_1e21_V_per_m2": -8.33, "asymmetry": 0.39, "Vzz_axis": "along c", "isotope": "191Ir", "quadrupole_coupling_size_MHz": 164, "highest_NQR_line_MHz": 84.2}, "Si": {"Vzz_1e21_V_per_m2": -2.46, "asymmetry": 0.0}}}, "ground_state": {"method": "r²SCAN", "program": "dft", "energy_above_hull_meV_per_atom": 29, "magnetic_order": "none"}, "notes_on_the_results": {"notes": ["By Löwdin's projections in the DFT code, Ir1's d orbitals hold 8.00 electrons, and dxy + dx²−y² − (dxz + dyz)/2 − dz² is 0.00, with z along the axis of Vzz; Ir2's d orbitals hold 7.92 electrons, and dxy + dx²−y² − (dxz + dyz)/2 − dz² is −0.18, with z along the axis of Vzz. These counts move charge from anions to cations, so they compare only between sites with like neighbours, and to about 0.03 electron. A positive imbalance makes Vzz more positive, but uneven p orbitals, which aren't counted, often outweigh it.", "The gradient at Ir1 and Ir2 is less sure than the known error says.", "At Si, a coarser mesh of k-points may change the gradient by up to a quarter, or by 0.04 × 10²¹ V/m² where it is small."]}, "run_times": {"this_property": ["r²SCAN single point with electric field gradients (8 atoms, 3,888 k-points): 55 s on 4 vCPUs (Intel Xeon).", "r²SCAN single point with electric field gradients on a coarser k-mesh as a check (8 atoms, 12×12×12 k-mesh): 20 s on 4 vCPUs (Intel Xeon).", "r²SCAN single point (8 atoms, 800 k-points): 8 s on 4 vCPUs (AMD EPYC).", "Together these used 5.5 vCPU-minutes."]}}